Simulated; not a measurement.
{"series": "Guests put into the same voids of amorphous Ti₃₈B₂₅N₃₇, in which only the guest changes", "guest": "Nb", "host": "amorphous Ti₃₈B₂₅N₃₇", "what": "One extra Nb atom, put in turn into each cell's roomiest void and the roomiest that lies 4.5 Å or more from that, and the lowest way that was found out of the place in which it comes to rest. That can be the site of a host atom, which it has pushed away. These are single hops, often uphill or with neighbours moving too, and not a path across the film.", "method": "Plane-wave PAW DFT in our DFT code, in neutral cells at the host's own lattice, with a Gaussian smearing of 0.1 eV and no vibrational terms. r²SCAN relaxed the atoms to about 0.025 eV/Å, and ran climbing-image elastic bands to 0.06, at the one k-point (¼, ¼, ¼) and without the program's default test that a top has only one unstable direction. Its energies are single points with a search for lower electronic states, on a shifted 2×2×2 mesh, with a smooth cutoff centred on 510 eV, and are extrapolated to no smearing. PBEsol and RPBE have the same structures, scaled to the host's volume in that functional, with no relaxation or search of their own, so a very low barrier can come out negative. They start from r²SCAN's state, or for a foreign guest from V to Ni afresh, with a moment on it.", "search": "The learned potential PET-MAD-S 1.6 let the guest fall, up to six times, to any lower state that it found within 2 Å or behind a barrier under 0.3 eV. It then pulled it in up to 16 directions until it rested in a well 2 Å or more away, and relaxed up to six of those paths. r²SCAN ran up to four of the lowest. From r²SCAN's start, another learned potential then made bands to up to 32 points around the guest, and r²SCAN ran up to three of the lowest. Where r²SCAN met a lower start, both searches proposed again from there, for up to six rounds in all. r²SCAN's lowest band from the last start that moves the guest 1.8 Å or more is given, with any that ends in a well preferred. In 1 of the voids a like guest's result pointed to a much lower path or site, so its path, or its whole structure with this guest in its place, was tried too, with more rounds from any lower start. ", "definitions": "The solution energy is the cell's with the guest, less the host's and that of an atom of the guest's element. Where the host relaxed to a lower state once the guest was taken out, that state is the reference (host_settled_by_eV). The barrier is the path's top over its start, and the top over the element is the sum of those two. Any settling of the glass along the path counts in its top and end. An element's reference is its crystal, relaxed in each functional: body-centred cubic Nb. A rate is (kT/h) exp(−barrier/kT), with that prefactor assumed, for a guest that is already at the start. It ignores the hop back, and so is no rate of diffusion. Neighbours lie within 0.45 Å of the sum of the two covalent radii. Charges and volumes are Bader's, and are null where the program warned of unstable basins at or beside the guest, and for Be, whose charges proved erratic. Moments are Hirshfeld's, and in a host that is otherwise no magnet a small one on the cell alone may be an artefact. atoms_near lists those within 3.6 Å of the guest, by their x, y and z from it in Å. band is at the one k-point, and gives each image's distance of the guest from its start in Å, and its energy in eV. Of the other bands, an unfinished one was usually stopped as too high, so its top is no saddle, and one to no well ends under 0.05 eV below its top. band's_warnings are the program's own codes. estimated_change_at_a_relaxed_volume_eV comes from the pressures and the bulk modulus, and isn't included in any value.", "lab_check": "This missed its check. It rests on three loose measurements of Cu's activation energy, with a mark of 25% on average. The last probably includes the energy of solution, and our mean top over the element is 58% under it. We found no value that we could use for amorphous Ta–N, Ta–Si–N, Ti–Si–N, W–N or a carbide. In 32 scored cases in metallic glasses the same barrier was on average 53% off, and too low in all. So these single hops' barriers and rates shouldn't be taken for those of long-range diffusion. No solution energy was checked.", "known_errors": "Sites differ, so in nitrides and carbides a case's mean solution energy has a standard error of about 0.24 eV (34% of its typical size), and its mean barrier one of 0.23 eV (18%). In other hosts those are 0.16 eV (26%) and 0.18 eV (16%). A missed path leaves a barrier too high, and a missed site leaves a solution energy too high and usually its barrier too low. A settling of the glass that no run exposed counts as binding, and leaves a solution energy too low. The later rounds of the search lowered the first round's top by over 0.1 eV in 161 of 791 voids. In 5% of hops the motion across the top is chiefly the host's, so the barrier of the guest's own step may differ. In 15 cases, a search twice as hard from another seed moved 90 solution energies by a mean of 0.24 eV (31% of their mean size): 22 down and 14 up by over 0.1 eV, and at worst by 2.0. It moved 88 barriers by a mean of 0.29 eV (22% of their mean size): 22 down and 24 up by over 0.1 eV, and at worst by 2.5. It moved those 15 cases' mean barriers by a mean of 0.16 eV (12% of their mean size). Going from the one k-point to the mesh moved 1309 barriers of voids and vacancies by a mean of 0.05 eV (5% of their mean size), and a 3×3×3 mesh then moved 16 voids' barriers by a mean of 0.02 eV (1% of their mean size). VASP's r²SCAN, on the same structures, differed from 23 barriers by a mean of 0.005 eV (0.5% of their mean size). The test of a top's order left 13 voids' barriers unchanged, 12 of them in metallic glasses. Three more, in trial cells of nitrides, gave no comparison, as the repeat found a lower start. No larger cell was tried.", "the_host": {"cells": "3 periodic cells with no surface, chosen from four or five for a low energy and no strong Bragg peak, though so small a cell can be partly ordered or demixed. Learned potentials quenched them from the melt (NEP89, under 1 GPa, at about 7 and 8 K/ps; PET-MAD-S 1.6 at about 300 K/ps), with springs to keep hot anions from pairing. The learned PET-MAD-S 1.6 annealed each briefly and kept whichever of 400 or more local disturbances, swaps of unlike atoms among them, lowered it, and r²SCAN relaxed it to about zero stress. Such a glass can still settle further, and a deposited film can be more porous, less pure or crystalline.", "atoms_in_a_cell": {"B": 30, "N": 45, "Ti": 45}, "in_r²SCAN_without_spin": {"density_g_cm3": 4.27, "one_cell's_rough_bulk_modulus_GPa": 180, "states_at_the_Fermi_level_per_eV_and_atom": 0.31, "mean_Bader_charges_e": {"B": 0.27, "N": -1.88, "Ti": 1.7}}}, "over_the_voids": {"solution_energy_eV": {"count": 6, "mean": {"r²SCAN": -0.45, "PBEsol": -0.92, "RPBE": -0.31}, "r²SCAN's_range": [0.96], "r²SCAN's_standard_error": 0.33, "methods'_agreement_beyond_0.05_eV": {"on_each_member's_sign": {"agree": 5, "disagree": 0, "too_close_to_tell": 1}, "on_each_pair's_order": {"agree": 14, "disagree": 0, "too_close_to_tell": 1}}}, "barrier_eV": {"count": 6, "mean": {"r²SCAN": 2.13, "PBEsol": 2.14, "RPBE": 1.99}, "r²SCAN's_range": [1.26, 3.48], "r²SCAN's_standard_error": 0.37, "methods'_agreement_beyond_0.05_eV": {"on_each_member's_sign": {"agree": 6, "disagree": 0}, "on_each_pair's_order": {"agree": 15, "disagree": 0}}}, "top_over_the_element_eV": {"count": 6, "mean": {"r²SCAN": 1.68, "PBEsol": 1.22, "RPBE": 1.68}, "r²SCAN's_range": [1.0, 2.36], "r²SCAN's_standard_error": 0.23, "methods'_agreement_beyond_0.05_eV": {"on_each_member's_sign": {"agree": 6, "disagree": 0}, "on_each_pair's_order": {"agree": 13, "disagree": 0, "too_close_to_tell": 2}}}}, "voids": [{"cell": 1, "solution_energy_eV": {"r²SCAN": -0.16, "PBEsol": -0.75, "RPBE": -0.04}, "barrier_eV": {"r²SCAN": 1.95, "PBEsol": 2.02, "RPBE": 1.95}, "top_over_the_element_eV": {"r²SCAN": 1.79, "PBEsol": 1.27, "RPBE": 1.91}, "end_over_start_eV": {"r²SCAN": 1.74, "PBEsol": 1.67, "RPBE": 1.59}, "log10_of_the_hop's_rate_per_s": {"100 °C": {"r²SCAN": -13.4, "PBEsol": -14.4, "RPBE": -13.5, "spread": 1.0}, "400 °C": {"r²SCAN": -1.4, "PBEsol": -2.0, "RPBE": -1.5, "spread": 0.6}}, "in_r²SCAN": {"start's_distance_from_the_void_Å": 0.9, "at_the_start": {"neighbours": {"B": {"count": 2, "shortest_Å": 2.25, "mean_Å": 2.34}, "N": {"count": 4, "shortest_Å": 2.1, "mean_Å": 2.19}, "Ti": {"count": 9, "shortest_Å": 2.63, "mean_Å": 3.04}}, "charge_e": 1.25, "volume_Å³": 14.2, "moment_μB": 0.0, "atoms_near": "N -1.01 -1.82 -0.26; N 1.20 1.83 -0.03; N -1.92 0.96 -0.63; B -0.99 -1.60 1.22; N 1.76 -1.29 0.55; B -1.06 -0.03 2.19; Ti -0.58 2.31 -1.13; Ti 2.58 0.53 0.52; Ti -2.73 -0.40 0.51; Ti 1.06 -1.03 2.40; Ti 0.59 2.11 2.03; Ti 0.60 -3.05 0.48; Ti -0.49 -2.33 -2.15; N 2.02 0.69 2.55; N 1.19 -1.31 -2.86; Ti 0.02 0.28 -3.43; N -1.58 -0.95 -2.98; B 1.52 3.14 -0.59"}, "host_atoms_displaced_over_1_Å_at_the_start": {}, "rise_in_the_cell's_pressure_on_insertion_GPa": 0.79, "estimated_change_at_a_relaxed_volume_eV": {"solution_energy": -0.02, "barrier": -0.01}, "at_the_top": {"neighbours": {"B": {"count": 1, "shortest_Å": 2.64, "mean_Å": 2.64}, "N": {"count": 5, "shortest_Å": 2.12, "mean_Å": 2.28}, "Ti": {"count": 7, "shortest_Å": 2.55, "mean_Å": 2.85}}, "charge_e": 1.25, "volume_Å³": 14.6, "moment_μB": 0.0, "cell's_moment_μB": 0.4, "atoms_near": "N 0.63 -0.69 1.90; N -0.20 -0.67 -2.02; N 2.21 0.56 -0.21; N -1.94 -0.99 0.78; N 0.02 2.31 1.06; Ti 1.44 1.07 1.81; B 0.85 -1.67 -1.86; Ti -1.83 -1.69 -1.12; Ti 2.23 -1.61 -0.06; Ti 1.59 0.44 -2.28; Ti -0.54 -2.37 1.65; Ti -1.30 0.93 -2.54; B -2.08 -0.82 2.22; Ti -1.74 2.67 -0.04; B 0.19 -3.35 -0.52; N 0.48 2.03 -2.75; N -2.87 -0.28 -2.06"}, "moving_most_across_the_top": "Ti, 2.8 Å from the guest", "at_the_end": {"neighbours": {"B": {"count": 2, "shortest_Å": 2.28, "mean_Å": 2.52}, "N": {"count": 4, "shortest_Å": 1.96, "mean_Å": 2.17}, "Ti": {"count": 7, "shortest_Å": 2.54, "mean_Å": 3.0}}, "charge_e": 1.45, "volume_Å³": 13.4, "moment_μB": 0.0, "cell's_moment_μB": 0.6}, "jump_Å": 3.15, "neighbours_left_behind": 10, "other_atoms_that_moved_over_1_Å": ["Ti 2.0"], "band": [[0.0, 0.0], [0.5, 0.6], [1.1, 1.58], [1.5, 1.98], [1.8, 1.99], [1.9, 1.78], [1.9, 1.46], [2.4, 1.65], [2.8, 1.88], [3.1, 1.78]], "band's_warnings": ["neb_end_point"], "other_bands'_tops_eV": ["2.06", "2.51 (unfinished)", "2.60 (unfinished)", "2.77 (unfinished)", "3.37 (unfinished)"], "moved_with_spin": false, "rise_in_the_cell's_pressure_from_start_to_top_GPa": 0.14}}, {"cell": 1, "solution_energy_eV": {"r²SCAN": -0.36, "PBEsol": -0.83, "RPBE": -0.24}, "barrier_eV": {"r²SCAN": 1.36, "PBEsol": 1.34, "RPBE": 1.35}, "top_over_the_element_eV": {"r²SCAN": 1.0, "PBEsol": 0.5, "RPBE": 1.11}, "end_over_start_eV": {"r²SCAN": 0.96, "PBEsol": 0.94, "RPBE": 0.95}, "log10_of_the_hop's_rate_per_s": {"100 °C": {"r²SCAN": -5.5, "PBEsol": -5.2, "RPBE": -5.3, "spread": 0.3}, "400 °C": {"r²SCAN": 2.9, "PBEsol": 3.1, "RPBE": 3.1, "spread": 0.2}}, "in_r²SCAN": {"start's_distance_from_the_void_Å": 0.5, "at_the_start": {"neighbours": {"B": {"count": 3, "shortest_Å": 2.32, "mean_Å": 2.36}, "N": {"count": 3, "shortest_Å": 2.14, "mean_Å": 2.19}, "Ti": {"count": 8, "shortest_Å": 2.76, "mean_Å": 3.02}}, "charge_e": 1.2, "volume_Å³": 14.8, "moment_μB": 0.0}, "host_atoms_displaced_over_1_Å_at_the_start": {}, "rise_in_the_cell's_pressure_on_insertion_GPa": 0.74, "estimated_change_at_a_relaxed_volume_eV": {"solution_energy": -0.01, "barrier": 0.0}, "at_the_top": {"neighbours": {"B": {"count": 3, "shortest_Å": 2.51, "mean_Å": 2.6}, "N": {"count": 5, "shortest_Å": 2.07, "mean_Å": 2.37}, "Ti": {"count": 5, "shortest_Å": 2.56, "mean_Å": 2.93}}, "charge_e": 1.35, "volume_Å³": 14.5, "moment_μB": 0.0, "atoms_near": "N -1.01 -1.80 -0.11; N 1.69 -0.24 1.45; N -0.12 2.39 0.05; N -0.96 0.45 2.26; B -1.37 2.02 -0.61; B 1.48 -0.51 -1.97; Ti 0.74 1.56 1.89; N -2.36 1.19 0.06; Ti 0.48 1.53 -2.14; B -2.07 -1.61 0.88; Ti -0.20 -2.02 -2.01; Ti 0.21 -1.80 2.31; B -1.75 -0.79 2.54; B 2.72 0.68 -1.64; B 2.04 -2.17 -1.84"}, "moving_most_across_the_top": "the guest", "at_the_end": {"neighbours": {"B": {"count": 3, "shortest_Å": 2.27, "mean_Å": 2.42}, "N": {"count": 4, "shortest_Å": 2.03, "mean_Å": 2.17}, "Ti": {"count": 6, "shortest_Å": 2.63, "mean_Å": 3.02}}, "charge_e": 1.2, "volume_Å³": 16.1, "moment_μB": 0.0}, "jump_Å": 2.28, "neighbours_left_behind": 9, "other_atoms_that_moved_over_1_Å": [], "band": [[0.0, 0.0], [0.1, 0.31], [0.1, 0.35], [0.1, 0.25], [0.3, 0.49], [0.7, 0.75], [1.1, 1.15], [1.5, 1.43], [2.0, 1.05], [2.3, 0.97]], "other_bands'_tops_eV": ["1.43", "1.43", "1.43"], "moved_with_spin": false, "rise_in_the_cell's_pressure_from_start_to_top_GPa": -0.07}}, {"cell": 2, "solution_energy_eV": {"r²SCAN": 0.96, "PBEsol": 0.49, "RPBE": 0.99}, "barrier_eV": {"r²SCAN": 1.26, "PBEsol": 1.28, "RPBE": 1.12}, "top_over_the_element_eV": {"r²SCAN": 2.22, "PBEsol": 1.77, "RPBE": 2.11}, "end_over_start_eV": {"r²SCAN": 0.0, "PBEsol": 0.05, "RPBE": 0.05}, "log10_of_the_hop's_rate_per_s": {"100 °C": {"r²SCAN": -4.2, "PBEsol": -4.4, "RPBE": -2.2, "spread": 2.2}, "400 °C": {"r²SCAN": 3.7, "PBEsol": 3.6, "RPBE": 4.8, "spread": 1.2}}, "in_r²SCAN": {"start's_distance_from_the_void_Å": 0.3, "at_the_start": {"neighbours": {"B": {"count": 1, "shortest_Å": 2.9, "mean_Å": 2.9}, "N": {"count": 6, "shortest_Å": 2.15, "mean_Å": 2.3}, "Ti": {"count": 10, "shortest_Å": 2.65, "mean_Å": 3.04}}, "charge_e": 1.42, "volume_Å³": 12.9, "moment_μB": 0.0}, "host_atoms_displaced_over_1_Å_at_the_start": {}, "rise_in_the_cell's_pressure_on_insertion_GPa": 2.29, "estimated_change_at_a_relaxed_volume_eV": {"solution_energy": -0.11, "barrier": 0.0}, "at_the_top": {"neighbours": {"N": {"count": 5, "shortest_Å": 2.0, "mean_Å": 2.18}, "Ti": {"count": 8, "shortest_Å": 2.51, "mean_Å": 3.02}}, "charge_e": 1.61, "volume_Å³": 13.2, "moment_μB": 0.0, "cell's_moment_μB": 0.9, "atoms_near": "N 0.13 -0.27 1.98; N 0.81 -0.17 -1.98; N -0.26 2.17 0.01; N -0.70 -2.13 0.21; N 1.93 -1.23 0.09; Ti 0.32 -2.04 -1.42; Ti -0.75 1.65 1.91; Ti 0.87 -2.18 1.46; N -2.47 0.21 -1.55; B 1.64 0.93 -2.37; Ti 1.71 2.50 0.30; Ti -2.10 2.11 -0.91; Ti 1.80 0.55 2.63; Ti -0.80 0.33 -3.15; N 2.42 1.80 -1.45; N -1.25 -1.85 -2.60; B -0.20 3.40 -0.91; Ti -2.23 -2.47 1.27; B -2.48 -1.05 -2.34"}, "moving_most_across_the_top": "the guest", "at_the_end": {"neighbours": {"B": {"count": 1, "shortest_Å": 2.46, "mean_Å": 2.46}, "N": {"count": 5, "shortest_Å": 2.07, "mean_Å": 2.19}, "Ti": {"count": 10, "shortest_Å": 2.69, "mean_Å": 3.02}}, "charge_e": 1.23, "volume_Å³": 14.3, "moment_μB": 0.0}, "jump_Å": 2.88, "neighbours_left_behind": 11, "other_atoms_that_moved_over_1_Å": ["Ti 1.8", "N 1.2"], "band": [[0.0, 0.0], [0.1, 0.47], [0.2, 0.2], [0.2, 0.31], [0.4, 0.55], [1.1, 1.16], [1.9, 0.45], [1.9, 0.17], [2.3, -0.15], [2.7, 0.35], [2.9, 0.06]], "band's_warnings": ["neb_end_point"], "other_bands'_tops_eV": ["1.16", "1.24", "2.39 (unfinished)", "2.58 (unfinished)"], "moved_with_spin": false, "rise_in_the_cell's_pressure_from_start_to_top_GPa": 0.02}}, {"cell": 2, "solution_energy_eV": {"r²SCAN": -0.65, "PBEsol": -1.14, "RPBE": -0.54}, "barrier_eV": {"r²SCAN": 1.74, "PBEsol": 1.76, "RPBE": 1.68}, "top_over_the_element_eV": {"r²SCAN": 1.1, "PBEsol": 0.62, "RPBE": 1.13}, "end_over_start_eV": {"r²SCAN": 0.03, "PBEsol": 0.12, "RPBE": 0.07}, "log10_of_the_hop's_rate_per_s": {"100 °C": {"r²SCAN": -10.7, "PBEsol": -10.9, "RPBE": -9.7, "spread": 1.2}, "400 °C": {"r²SCAN": 0.1, "PBEsol": 0.0, "RPBE": 0.6, "spread": 0.6}}, "in_r²SCAN": {"start's_distance_from_the_void_Å": 0.2, "at_the_start": {"neighbours": {"B": {"count": 2, "shortest_Å": 2.29, "mean_Å": 2.45}, "N": {"count": 5, "shortest_Å": 2.08, "mean_Å": 2.22}, "Ti": {"count": 7, "shortest_Å": 2.61, "mean_Å": 2.96}}, "charge_e": 1.49, "volume_Å³": 12.4, "moment_μB": 0.0}, "host_atoms_displaced_over_1_Å_at_the_start": {}, "rise_in_the_cell's_pressure_on_insertion_GPa": 1.44, "estimated_change_at_a_relaxed_volume_eV": {"solution_energy": -0.04, "barrier": -0.02}, "at_the_top": {"neighbours": {"B": {"count": 3, "shortest_Å": 2.26, "mean_Å": 2.44}, "N": {"count": 4, "shortest_Å": 1.98, "mean_Å": 2.32}, "Ti": {"count": 6, "shortest_Å": 2.74, "mean_Å": 2.94}}, "charge_e": 1.62, "volume_Å³": 13.0, "moment_μB": 0.3, "cell's_moment_μB": 0.2, "moment's_size_in_each_method_μB": {"r²SCAN": 0.3, "PBEsol": 0.0, "RPBE": 0.0}, "atoms_near": "N 1.23 0.34 1.51; B -1.42 -1.75 0.23; N -1.62 1.24 1.10; B -1.32 0.70 -1.96; N 1.48 1.78 -0.88; N 0.86 -1.44 -1.85; B -1.32 -1.28 1.81; Ti 1.16 0.59 -2.41; Ti -1.26 -1.59 -1.97; Ti -2.88 0.32 -0.33; B -1.98 0.24 2.18; Ti 0.02 1.91 2.25; Ti 0.57 -1.02 2.73; N -1.91 2.01 -1.55; B 1.77 2.68 0.22; Ti 3.14 0.68 -0.19; B -2.93 -2.01 -0.45; N 1.65 -2.61 1.81"}, "moving_most_across_the_top": "the guest", "at_the_end": {"neighbours": {"B": {"count": 4, "shortest_Å": 2.25, "mean_Å": 2.49}, "N": {"count": 3, "shortest_Å": 2.1, "mean_Å": 2.16}, "Ti": {"count": 7, "shortest_Å": 2.85, "mean_Å": 3.05}}, "charge_e": 1.5, "volume_Å³": 13.3, "moment_μB": 0.0}, "jump_Å": 2.7, "neighbours_left_behind": 9, "other_atoms_that_moved_over_1_Å": ["Ti 2.7"], "band": [[0.0, 0.0], [0.1, 1.5], [0.5, 1.11], [0.6, 1.23], [1.2, 1.69], [2.1, 1.05], [2.7, -0.06]], "other_bands'_tops_eV": ["3.19 (unfinished)", "3.82 (unfinished)", "3.98 (unfinished)", "5.13 (unfinished)"], "proposed_paths_that_gave_no_band": 1, "moved_with_spin": false, "rise_in_the_cell's_pressure_from_start_to_top_GPa": 0.34}}, {"cell": 3, "solution_energy_eV": {"r²SCAN": -1.12, "PBEsol": -1.51, "RPBE": -1.02}, "barrier_eV": {"r²SCAN": 3.48, "PBEsol": 3.39, "RPBE": 3.24}, "top_over_the_element_eV": {"r²SCAN": 2.36, "PBEsol": 1.89, "RPBE": 2.22}, "end_over_start_eV": {"r²SCAN": 3.19, "PBEsol": 2.95, "RPBE": 2.97}, "log10_of_the_hop's_rate_per_s": {"100 °C": {"r²SCAN": -34.1, "PBEsol": -32.9, "RPBE": -30.9, "spread": 3.2}, "400 °C": {"r²SCAN": -12.9, "PBEsol": -12.2, "RPBE": -11.1, "spread": 1.8}}, "in_r²SCAN": {"start's_distance_from_the_void_Å": 0.1, "at_the_start": {"neighbours": {"B": {"count": 4, "shortest_Å": 2.31, "mean_Å": 2.35}, "N": {"count": 4, "shortest_Å": 2.01, "mean_Å": 2.09}, "Ti": {"count": 7, "shortest_Å": 2.84, "mean_Å": 2.92}}, "charge_e": 1.74, "volume_Å³": 10.8, "moment_μB": 0.0, "atoms_near": "N 0.89 -1.69 -0.64; N 1.71 0.21 1.15; N 0.40 1.81 -0.96; N -2.17 0.40 0.15; B -0.58 -1.22 1.88; B 0.70 0.03 2.21; B -0.12 1.00 -2.15; B -2.05 -1.00 0.77; Ti 1.61 -1.96 1.27; Ti -1.49 2.41 -0.34; N -0.51 2.33 1.59; Ti 0.37 -1.33 -2.54; Ti 2.17 1.93 0.20; Ti -2.23 -0.14 -1.93; Ti -0.78 -2.85 0.01; Ti -1.74 0.88 2.28; N -1.44 -2.09 -1.96; N 2.74 1.13 -1.54; B 2.04 -2.46 -1.06"}, "host_atoms_displaced_over_1_Å_at_the_start": {}, "rise_in_the_cell's_pressure_on_insertion_GPa": 1.94, "estimated_change_at_a_relaxed_volume_eV": {"solution_energy": -0.08, "barrier": -0.02}, "at_the_top": {"neighbours": {"B": {"count": 3, "shortest_Å": 2.23, "mean_Å": 2.56}, "N": {"count": 6, "shortest_Å": 2.03, "mean_Å": 2.3}, "Ti": {"count": 6, "shortest_Å": 2.57, "mean_Å": 2.82}}, "charge_e": 1.62, "volume_Å³": 11.6, "moment_μB": 0.0}, "moving_most_across_the_top": "the guest", "at_the_end": {"neighbours": {"B": {"count": 3, "shortest_Å": 2.25, "mean_Å": 2.44}, "N": {"count": 5, "shortest_Å": 2.05, "mean_Å": 2.15}, "Ti": {"count": 7, "shortest_Å": 2.61, "mean_Å": 2.91}}, "charge_e": 1.7, "volume_Å³": 11.3, "moment_μB": 0.0}, "jump_Å": 3.05, "neighbours_left_behind": 10, "other_atoms_that_moved_over_1_Å": [], "band": [[0.0, 0.0], [0.2, 0.34], [0.7, 1.84], [1.3, 2.26], [1.5, 2.43], [1.8, 2.49], [1.9, 2.58], [2.2, 3.1], [2.5, 3.54], [3.0, 3.3], [3.0, 3.18]], "other_bands'_tops_eV": ["4.39 (unfinished)", "4.58 (unfinished)", "4.88 (unfinished)", "5.31 (unfinished)"], "moved_with_spin": false, "rise_in_the_cell's_pressure_from_start_to_top_GPa": 0.26}}, {"cell": 3, "took_the_site_of_a_host_atom": "N", "doubts": ["Some of these results are doubtful; see the notes after them."], "solution_energy_eV": {"PBEsol": -1.79, "RPBE": -1.0}, "barrier_eV": {"r²SCAN": 2.98, "PBEsol": 3.06, "RPBE": 2.59}, "top_over_the_element_eV": {"PBEsol": 1.27, "RPBE": 1.58}, "end_over_start_eV": {"r²SCAN": 2.79, "PBEsol": 2.82, "RPBE": 2.42}, "log10_of_the_hop's_rate_per_s": {"100 °C": {"r²SCAN": -27.4, "PBEsol": -28.5, "RPBE": -22.0, "spread": 6.5}, "400 °C": {"r²SCAN": -9.2, "PBEsol": -9.8, "RPBE": -6.2, "spread": 3.6}}, "host_settled_by_eV": {"r²SCAN": 0.5}, "in_r²SCAN": {"start's_distance_from_the_void_Å": 3.0, "at_the_start": {"neighbours": {"B": {"count": 3, "shortest_Å": 2.37, "mean_Å": 2.5}, "N": {"count": 5, "shortest_Å": 2.04, "mean_Å": 2.34}, "Ti": {"count": 6, "shortest_Å": 2.74, "mean_Å": 2.99}}, "charge_e": 1.48, "volume_Å³": 13.1, "moment_μB": 0.0, "atoms_near": "N -1.05 -0.96 -1.46; N 0.20 0.43 2.18; N 2.25 0.45 0.23; N -2.22 0.48 0.50; B 0.40 -1.08 -2.07; B -0.10 2.05 -1.33; B 0.27 1.91 1.87; Ti 1.98 0.68 -1.77; Ti -1.56 -0.81 2.13; N 1.52 -2.16 0.86; Ti 2.05 -0.74 1.88; Ti -1.65 2.43 0.42; B 2.31 1.91 0.34; Ti -2.39 0.61 -1.80; B -3.05 -0.69 0.38; N 0.81 -0.08 -3.14; N 1.58 2.54 1.43; N -0.75 -3.35 0.12; Ti 1.20 -3.22 -0.83; N -0.19 3.45 -0.77; B 0.19 -0.14 3.59"}, "host_atoms_displaced_over_1_Å_at_the_start": {"B": 2, "N": 2, "Ti": 2}, "rise_in_the_cell's_pressure_on_insertion_GPa": 0.5, "estimated_change_at_a_relaxed_volume_eV": {"solution_energy": 0.01, "barrier": -0.08}, "at_the_top": {"neighbours": {"B": {"count": 2, "shortest_Å": 2.39, "mean_Å": 2.41}, "N": {"count": 4, "shortest_Å": 2.04, "mean_Å": 2.15}, "Ti": {"count": 6, "shortest_Å": 2.55, "mean_Å": 2.89}}, "charge_e": 1.23, "volume_Å³": 14.2, "moment_μB": 0.0, "atoms_near": "N -0.86 0.76 -1.69; N 1.97 -0.39 0.63; N -1.41 -1.60 -0.12; N -0.58 -0.79 2.10; B -1.75 -1.05 1.25; B 0.60 0.63 -2.27; Ti 1.74 -1.39 -1.24; Ti -1.28 1.30 1.84; Ti 1.11 -2.06 1.61; Ti -2.68 -0.43 -1.06; Ti 2.23 1.20 1.62; N 0.70 -0.75 -2.96; N 0.48 2.41 1.99; B -2.92 1.47 0.09; N -2.08 2.59 0.36; Ti -0.62 -3.35 -0.55; N 2.64 2.37 0.08"}, "moving_most_across_the_top": "N, 2.1 Å from the guest", "at_the_end": {"neighbours": {"B": {"count": 2, "shortest_Å": 2.36, "mean_Å": 2.4}, "N": {"count": 4, "shortest_Å": 2.06, "mean_Å": 2.16}, "Ti": {"count": 6, "shortest_Å": 2.53, "mean_Å": 2.87}}, "charge_e": 1.13, "volume_Å³": 14.7, "moment_μB": 0.0, "cell's_moment_μB": 0.4}, "jump_Å": 2.02, "neighbours_left_behind": 8, "other_atoms_that_moved_over_1_Å": ["N 1.1"], "band": [[0.0, 0.0], [0.1, 0.15], [0.6, 0.76], [1.1, 1.35], [1.4, 1.67], [1.6, 2.49], [1.9, 2.88], [2.0, 2.68]], "other_bands'_tops_eV": ["3.79", "3.83", "3.83", "3.83", "4.03", "3.91 (unfinished)", "4.62 (unfinished)"], "moved_with_spin": false, "rise_in_the_cell's_pressure_from_start_to_top_GPa": 2.14}, "notes_on_the_results": {"doubts": ["The host settled by 0.5 eV around this guest, so its cell is no longer quite the one that other guests met."]}}], "run_times": ["a search for paths on the learned potential PET-MAD-S 1.6 (121 atoms): 12,984 s on 16 vCPUs (AMD EPYC).", "r²SCAN relaxations and elastic bands in our DFT code, for a guest in a void, 15 runs (121 atoms): 30 to 119 s each on one H100.", "searches for saddles and their ends with a learned potential, and not DFT, 6 runs (121 atoms): 28 to 167 s each on one shared H100.", "searches for lower electronic states, and single points in r²SCAN, PBEsol and RPBE, in our DFT code, 8 runs (120 to 121 atoms): 31 to 101 s each on one H100.", "a search for paths on the learned potential PET-MAD-S 1.6, 2 runs (121 atoms): 1,116 to 1,742 s each on 4 vCPUs (Intel Xeon).", "r²SCAN relaxation of an element's crystal in our DFT code (1 atoms): 9 s on 8 vCPUs (AMD EPYC).", "PBEsol relaxation of an element's crystal in our DFT code (1 atoms): 7 s on 8 vCPUs (AMD EPYC).", "RPBE relaxation of an element's crystal in our DFT code (1 atoms): 6 s on 8 vCPUs (AMD EPYC).", "searches for lower electronic states, and single points in r²SCAN, PBEsol and RPBE, in our DFT code, 2 runs (120 atoms): 26 to 29 s each on one H200."]}